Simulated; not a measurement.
{"formula": "Sr2CaF6", "space_group": "Immm", "property": "spin–orbit splittings at the band edges", "method": {"name": "r²SCAN with spin–orbit coupling", "program": "dft", "known_error": "In our tests on 11 semiconductors with no atom heavier than tellurium, r²SCAN's split-off energies were typically 5% under the measured ones (in Carrier and Wei, arXiv:cond-mat/0403409), while its gaps are usually too narrow, and its spin splittings have had only one test against measurement (Sakano et al., arXiv:1205.3005)."}, "notes": ["The bands, and so the gap, were made self-consistent with spin–orbit coupling, with no atom moved.", "The crystal has an inversion, which with time reversal keeps every level twofold, so no band's spins are split.", "Coordinates of k are in the reciprocal axes of the conventional cell.", "The remaining notes are on the crystal's structure and ground state.", "The gap of a halide in r²SCAN is typically 25 to 35% too narrow, by our tests."], "values": {"r²SCAN_gap_without_the_coupling_eV": 7.65, "r²SCAN_gap_with_the_coupling_eV": 7.65, "valence_top_at": "zone-boundary point k = (0, 0, 1)", "conduction_bottom_at": "Γ", "valence_spin_splitting_meV": 0, "valence_spin_splitting_coefficient_α_eV_Å": 0, "conduction_spin_splitting_meV": 0, "conduction_spin_splitting_coefficient_α_eV_Å": 0}, "structure": {"cell": {"a": 4.017, "b": 5.687, "c": 12.008}, "sites": [["Sr", "4i", 0, 0, 0.335], ["Ca", "2a", 0, 0, 0], ["F", "4h", 0, 0.2637, 0.5], ["F", "8l", 0, 0.243, 0.161]], "relaxed_in": "r²SCAN", "starting_structure": "a calculated one, made by putting other elements into a structure from the Materials Project or the Crystallography Open Database and relaxing it with the learned potential PET-OMat"}, "ground_state": {"method": "r²SCAN", "program": "dft", "energy_above_hull_meV_per_atom": 12, "magnetic_order": "none"}, "notes_on_the_results": {"notes": ["Without the coupling, neither edge is a threefold level that lies clear of the other bands, so no split-off energy is given."]}, "run_times": {"this_property": ["r²SCAN+SOC single point with band energies (9 atoms, 64 k-points, with a search for the band edges over many further k-points): 14 s on 16 vCPUs (AMD EPYC)."]}}